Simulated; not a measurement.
{"formula": "AgAuSn2Te4", "space_group": "P2/m", "property": "optical response and colour of a metal", "method": {"name": "r²SCAN+rVV10", "program": "dft", "known_error": "In our tests on 21 metals, its reflectance near 633 nm missed the measured one by 4 percentage points in the median, but by 19 to 28 in copper, TiN and AuAl₂, and in an earlier test by 38 in VN."}, "notes": ["The spectrum is that of independent particles, without local fields or spin–orbit coupling. The free electrons' damping isn't calculated, but taken as 0.1 eV. The transitions between bands are smeared by 0.1 eV, and their lifetimes, which would smooth peaks and dips, are left out.", "A reflectance is a flat surface's at normal incidence, and the colour is that of its mirror reflection in daylight. They and ε are means over polarisations. The film is free-standing and has that mean ε, and the sunlight is AM1.5G. The sphere is far smaller than the wavelength, and a value for a range is a mean over photon energy. The dip is the lowest clear local minimum from 390 to 750 nm, and its place is only rough.", "The lowest plasmon is taken as the first energy at which ε₁ rises through zero with an ε₂ under 2, or under 5 if that zero is sharp. The strongest peak of energy loss can lie far higher. Over 8 eV ε₁ often grazes zero, so the plasmon can be many eV wide, and another zero could have counted. Its energy hasn't been tested against measurement."], "values": {"unscreened_plasma_energy_of_free_electrons_eV": 5.01, "least_unscreened_plasma_energy_over_polarisations_eV": 4.93, "polarisation_of_plasmon_and_onset": "none, as they are those of the mean ε", "lowest_plasmon_eV": 15.09, "interband_onset_eV": null, "reflectance_percent": {"450 nm": 65, "550 nm": 56, "633 nm": 52, "650 nm": 52}, "permittivity_at_633_nm": {"ε1": 7.2, "ε2": 22}, "dip_in_reflectance": {"wavelength_nm": 610, "reflectance_percent": 51}, "interband_ε2": {"0.5 eV": 16, "0.75 eV": 9.9, "1 eV": 19, "1.25 eV": 22, "1.5 eV": 26, "2 eV": 22, "3 eV": 23, "5 eV": 3.2}, "colour_CIELAB": {"L*": 79, "a*": -1, "b*": -9, "C*": 9}, "sunlight_absorbed_by_an_opaque_piece_percent": 41, "daylight_through_a_10_nm_film_percent": 15, "width_of_hyperbolic_range_eV": 0.0, "absorption_of_a_small_sphere_in_water_um2_per_um3": {"400 to 700 nm": 8.4, "700 to 1350 nm": 5.1}, "mean_interband_ε2_from_800_to_2500_nm": 18}, "structure": {"cell": {"a": 7.294, "b": 4.253, "c": 7.389, "beta": 110.03}, "sites": [["Ag", "1a", 0, 0, 0], ["Au", "1f", 0, 0.5, 0.5], ["Sn", "1e", 0.5, 0.5, 0], ["Sn", "1g", 0.5, 0, 0.5], ["Te", "2m", 0.2341, 0, 0.742], ["Te", "2n", 0.2364, 0.5, 0.2465]], "relaxed_in": "r²SCAN+rVV10", "starting_structure": "a calculated one from the Alexandria database"}, "ground_state": {"method": "r²SCAN+rVV10", "program": "dft", "energy_above_hull_meV_per_atom": 23, "magnetic_order": "none"}, "notes_on_the_results": {"notes": ["The free electrons' plasma energy is 5.01 eV (5.0 along b, 5.0 at 42° from c and 4.9 at 22° from a). The mean ε₁ first rises through zero at 0.91 eV, but with an ε₂ of 17 that is too damped to count as a plasmon. The lowest zero that is sharp, or has little loss, is the plasmon at 15.09 eV.", "Up to 8 eV, the mean ε₂ of the transitions between bands has local peaks of 33 at 2.6 eV and 5.7 at 7.2 eV. It is already over 1 at 0.3 eV, the lowest energy that is looked at, so no onset is given. A clear window, in which it stays under 1 just above the plasmon, is looked for only where the plasmon lies under 5 eV.", "Between 0.5 and 5 eV, a small sphere of it in water absorbs with its most prominent peak at 0.86 eV, where its cross-section for each volume is 5.8 μm² per μm³ and ε is −3.5 + 14i for the polarisation that absorbs most. By 5 eV that cross-section has risen further, to 166. The sphere's plasmon needs ε₁ near −3.5 and a small ε₂.", "From 6.49 eV to 6.88 eV, ε₁ is negative for one polarisation and positive for another, and that is the widest of several such stretches. But to count as hyperbolic it has to be larger in size than ε₂ in both, and no such range is 0.05 eV wide. Within that stretch it comes nearest at 6.66 eV, where ε is −0.37 + 3.5i along b and 0.30 + 3.0i perpendicular to the bc plane."]}, "run_times": {"this_property": ["r²SCAN+rVV10 single point with independent-particle optics (8 atoms, 250 k-points, 126 bands, k·p interpolation between the k-points): 48 s on 16 vCPUs (AMD EPYC)."]}}